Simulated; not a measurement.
{"formula": "KAcSnS4", "space_group": "P2_1/m", "property": "relaxed structure and formation energy", "method": {"name": "r²SCAN+rVV10", "program": "dft", "known_error": "On compounds with a large volume per atom in our tests, it missed measured formation enthalpies by 0.06 eV per atom and volumes by 1.7% on average."}, "notes": ["A learned potential took the relaxation's first steps, and DFT finished it. No distortion of lower symmetry was looked for, except any that an order of spins or orbitals brings, so the crystal may be unstable against one.", "The values with spin–orbit coupling rest on a further run, with no atom moved. All the others leave it out.", "The hull is built from a list of measured and predicted phases of these elements, in the same method. Most of those were relaxed by a learned potential and then loosely by DFT, which in a few left the potential's cell as it was.", "A label such as S1 counts that element's sites, in the structure's order.", "The formation energy is relative to bcc K, fcc Ac, grey Sn and orthorhombic S₈.", "Our list of phases has no other structure of this formula, so none was compared.", "Actinium has no stable isotope, so this crystal is radioactive.", "The gap in r²SCAN+rVV10 is typically 20 to 30% too narrow, by our tests."], "values": {"formation_energy_eV_per_atom": -1.499, "energy_above_hull_meV_per_atom": 23, "cohesive_energy_eV_per_atom": 4.43, "band_gap_eV": 2.63, "gap_is_direct": false, "least_direct_gap_eV": 2.69, "density_g_per_cm3": 4.23, "volume_Å3_per_atom": 28.76, "magnetic_order": "none", "formation_energy_with_spin_orbit_eV_per_atom": -1.495, "band_gap_with_spin_orbit_eV": 2.63, "least_direct_gap_with_spin_orbit_eV": 2.69, "dimensions_of_bonding": 3, "is_polar": false, "nearest_neighbours_Å": {"Sn–S": 2.35, "Ac–S": 3.01, "K–S": 3.16}, "neighbours": {"K": "8 S at 3.16 to 3.61 Å", "Ac": "8 S (6 at 3.01 to 3.08 and 2 at 3.66 Å) and 2 Sn at 3.67 and 3.74 Å", "Sn": "4 S (1 at 2.35, 2 at 2.39 and 1 at 2.41 Å) [SnS₄ tetrahedron, angles 99 to 116°]", "S1": "1 Sn at 2.41 Å, 3 Ac (1 at 3.05 and 2 at 3.66 Å) and 1 K at 3.21 Å", "S2": "1 Sn at 2.35 Å, 1 Ac at 3.01 Å and 3 K (1 at 3.16 and 2 at 3.61 Å)", "S3": "1 Sn at 2.39 Å, 2 Ac at 3.06 and 3.08 Å and 2 K at 3.39 and 3.44 Å"}, "shortest_distances_of_other_pairs_Å": {"K–Sn": 3.95}, "lowest_mixture_of_other_formulas": [{"formula": "Ac2SnS5", "space_group": "Pbam", "share_of_atoms": 0.571, "formation_energy_eV_per_atom": -1.837, "structure_is_by_analogy": true}, {"formula": "K2SnS3", "space_group": "P-1", "share_of_atoms": 0.429, "formation_energy_eV_per_atom": -1.102, "structure_is_from": "the Materials Project"}], "energy_above_that_mixture_meV_per_atom": 23}, "structure": {"cell": {"a": 7.062, "b": 6.864, "c": 8.697, "beta": 107.27}, "sites": [["K", "2e", 0.2353, 0.25, 0.4356], ["Ac", "2e", 0.2666, 0.25, 0.9405], ["Sn", "2e", 0.7225, 0.25, 0.8047], ["S", "2e", 0.9205, 0.25, 0.0825], ["S", "2e", 0.9267, 0.25, 0.6349], ["S", "4f", 0.493, 0.5135, 0.7685]], "relaxed_in": "r²SCAN+rVV10", "before_relaxation": {"source": "a calculated one from the Alexandria database", "space_group": "P2_1/m", "cell": {"a": 7.132, "b": 6.978, "c": 8.992, "beta": 106.47}, "sites": [["K", "2e", 0.2316, 0.25, 0.4337], ["Ac", "2e", 0.2694, 0.25, 0.9423], ["Sn", "2e", 0.729, 0.25, 0.8143], ["S", "2e", 0.9271, 0.25, 0.0814], ["S", "2e", 0.9353, 0.25, 0.6485], ["S", "4f", 0.4999, 0.5119, 0.7791]]}}, "notes_on_the_results": {"notes": ["Through its 8 S, Ac shares edges with 4 Ac and 4 Sn, and corners with 2 Ac. Through its 4 S, Sn shares edges with 4 Ac. That count leaves out K.", "No moments survive from a start with parallel spins.", "The band gap is indirect, from Γ to the zone-boundary point k = (0.5, 0, 0). The least direct gap lies at Γ. Here k is in the reciprocal axes of the conventional cell."]}, "run_times": {"relaxation_and_ground_state": ["The learned potential PET-MAD, first guess at the structure, which DFT may not use (14 atoms): 11 s on 4 vCPUs (AMD EPYC).", "r²SCAN+rVV10 single point, 2 runs (14 atoms): 36 s (3×3×3 k-mesh) and 96 s (24 k-points, spin-polarised) on 4 vCPUs (Intel Xeon).", "r²SCAN+rVV10 single point (14 atoms, 96 k-points): 11 s on 16 vCPUs (AMD EPYC).", "r²SCAN+rVV10 relaxation (14 atoms, 24 k-points, 7 steps): 53 s on 16 vCPUs (AMD EPYC).", "r²SCAN+rVV10 single point with band energies, 2 runs (14 atoms, 24 k-points): 9 s (bands at 21 k-points) and 12 s (bands at 76 k-points) on 16 vCPUs (AMD EPYC).", "r²SCAN+rVV10+SOC single point with band energies (14 atoms, 3×3×3 k-mesh, bands at 12 k-points): 49 s on 16 vCPUs (AMD EPYC).", "Together these used 45 vCPU-minutes."]}}